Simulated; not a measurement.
{"formula": "Zn2CrO4", "space_group": "Imma", "property": "relaxed structure and formation energy", "method": {"name": "r²SCAN+U (U = 1 eV on Cr)", "program": "dft", "known_error": "On oxides and halides with a U in our tests, it missed measured formation enthalpies by 0.03 eV per atom and volumes by 1% on average. Its competing phases and elements may have used any of our builds. Put on one zero, their energies agreed within 0.13 meV per atom in nine of ten, but about one magnetic run in fifty ended in another state."}, "notes": ["A learned potential took the relaxation's first steps, and DFT finished it. No distortion of lower symmetry was looked for, except any that an order of spins or orbitals brings, so the crystal may be unstable against one.", "The hull is built from a list of measured and predicted phases of these elements, in the same method. Most of those were relaxed by a learned potential and then loosely by DFT, which in a few left the potential's cell as it was.", "The energies of the metals with a U, and of O₂, F₂ and Cl₂, each have a shift that is fitted to measured formation enthalpies.", "The states at the Fermi level are averaged over about 0.1 eV.", "A label such as Zn1 counts that element's sites, in the structure's order.", "The formation energy is relative to hcp Zn, Cr's fitted energy and O₂'s fitted energy.", "Our list of phases has no other structure of this formula, so none was compared.", "r²SCAN+U can choose the wrong magnetic order, or give one to a crystal that really has none."], "caution": "Some of these results are doubtful; see the notes after them.", "values": {"formation_energy_eV_per_atom": -1.827, "energy_above_hull_meV_per_atom": 64, "band_gap_eV": 0.0, "states_at_fermi_level_per_eV_per_atom": 0.17, "unenhanced_sommerfeld_coefficient_mJ_per_K2_per_mol_of_atoms": 0.4, "density_g_per_cm3": 5.63, "volume_Å3_per_atom": 10.4, "magnetic_order": "ferromagnetic", "kind_of_order_is_decided_in_this_method": true, "net_moment_μB_per_formula_unit": 2.0, "dimensions_of_bonding": 3, "is_polar": false, "nearest_neighbours_Å": {"Cr–O": 1.9, "Zn–O": 1.95}, "neighbours": {"Zn1": "6 O (4 at 2.03 and 2 at 2.14 Å) [ZnO₆ octahedron, angles 81 to 99°]", "Zn2": "4 O (2 at 1.95 and 2 at 1.98 Å) [ZnO₄ tetrahedron, angles 104 to 111°]", "Cr": "6 O (2 at 1.90 and 4 at 1.96 Å) [CrO₆ octahedron, angles 83 to 97°]", "O1": "1 Cr at 1.90 Å and 3 Zn (1 at 1.95 and 2 at 2.03 Å)", "O2": "2 Cr at 1.96 Å and 2 Zn at 1.98 and 2.14 Å"}, "shortest_distances_of_other_pairs_Å": {"Zn–Zn": 2.91, "Cr–Cr": 2.94, "Zn–Cr": 2.97}, "lowest_mixture_of_other_formulas": [{"formula": "ZnO", "space_group": "P6_3mc", "share_of_atoms": 0.381, "formation_energy_eV_per_atom": -1.71, "structure_is_from": "the Materials Project"}, {"formula": "ZnCr2O4", "space_group": "Fd-3m", "share_of_atoms": 0.333, "formation_energy_eV_per_atom": -2.261, "structure_is_from": "the Materials Project"}, {"formula": "ZnCrO4", "space_group": "Cmcm", "share_of_atoms": 0.286, "formation_energy_eV_per_atom": -1.701, "structure_is_from": "the Materials Project"}], "energy_above_that_mixture_meV_per_atom": 64}, "structure": {"cell": {"a": 5.827, "b": 5.881, "c": 8.493}, "sites": [["Zn", "4c", 0.25, 0.25, 0.25], ["Zn", "4e", 0, 0.25, 0.6356], ["Cr", "4a", 0, 0, 0], ["O", "8h", 0, 0.0121, 0.223], ["O", "8i", 0.2236, 0.25, 0.999]], "relaxed_in": "r²SCAN+U (U = 1 eV on Cr)", "before_relaxation": {"source": "a calculated one from the Alexandria database", "space_group": "Imma", "cell": {"a": 5.928, "b": 5.992, "c": 8.628}, "sites": [["Zn", "4c", 0.25, 0.25, 0.25], ["Zn", "4e", 0, 0.25, 0.6364], ["Cr", "4a", 0, 0, 0], ["O", "8h", 0, 0.0127, 0.2235], ["O", "8i", 0.223, 0.25, 0.9986]]}}, "notes_on_the_results": {"notes": ["Through its 6 O, Zn1 shares edges with 2 Zn and 4 Cr, and corners with 6 Zn (Zn–O–Zn 118 to 121°). Through its 4 O, Zn2 shares corners with 6 Zn (Zn–O–Zn 118 to 121°) and 6 Cr. Through its 6 O, Cr shares edges with 4 Zn and 2 Cr, and corners with 6 Zn.", "The relaxed crystal is itself among the listed phases, one built by analogy.", "Occupations of the d shells' natural orbitals, out of 1 for each spin, with U = 1 eV on Cr: Cr, majority 0.98, 0.95, 0.52, 0.40, 0.36 and minority 0.31, 0.30, 0.15, 0.13, 0.11.", "The electrons with a U may settle in several states, and this is the lowest that a search found in this cell.", "It has no gap, as the valence and conduction bands overlap, by at least 0.47 eV.", "The crystal comes out as a metal with its U, which suits insulators: a U favours moments, and an order of charges or orbitals that would open a gap can be missed."]}, "run_times": {"relaxation_and_ground_state": ["The learned potential PET-OMat, first guess at the structure, which DFT may not use (14 atoms): 11 s on 4 vCPUs (Intel Xeon).", "r²SCAN+U single point, 18 runs (14 atoms): from 10 s (48 k-points, spin-polarised, light settings) to 31 s (72 k-points, spin-polarised) on 4 vCPUs (AMD EPYC), summing to 5.8 min.", "r²SCAN+U single point, 16 runs (spin-polarised): from 10 s (14 atoms, 200 k-points, light settings) to 2.7 min (28 atoms, 288 k-points) on 16 vCPUs (AMD EPYC), summing to 9.6 min.", "r²SCAN+U search for the lowest filling of the orbitals, 2 runs (14 atoms, 16 k-points, spin-polarised, light settings): 13 to 39 s each on 4 vCPUs (AMD EPYC).", "r²SCAN+U relaxation, 4 runs (spin-polarised): from 21 s (14 atoms, 245 k-points, 6 steps) to 2.1 min (56 atoms, 80 k-points, 5 steps) on 16 vCPUs (AMD EPYC), summing to 4.6 min.", "r²SCAN+U single point with band energies, 6 runs (14 atoms, 576 k-points, spin-polarised): from 12 s (bands at 14 k-points) to 41 s (bands at 407 k-points) on 16 vCPUs (AMD EPYC), summing to 2.7 min.", "Together these used 4.9 vCPU-hours."]}}